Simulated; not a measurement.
{"formula": "PdSb2O6", "space_group": "P4_2/mnm", "property": "refractive index and optical absorption", "method": {"name": "r²SCAN by independent particles, moved to HSE06's gap, without excitons, local fields, phonons or spin–orbit coupling", "program": "dft"}, "notes": ["The remaining notes are on the crystal's structure and ground state.", "r²SCAN can choose the wrong magnetic order, or give one to a crystal that really has none."], "caution": "Some of these results are doubtful; see the notes after them.", "structure": {"cell": {"a": 4.765, "c": 9.474}, "sites": [["Pd", "2a", 0, 0, 0], ["Sb", "4e", 0, 0, 0.3321], ["O", "4f", 0.3182, 0.3182, 0], ["O", "8j", 0.2962, 0.2962, 0.3199]], "relaxed_in": "r²SCAN", "starting_structure": "a guess, made by putting other elements into another crystal's structure, and relaxing or resizing it with learned potentials"}, "values": {"refractive_index_at_589_nm": null, "onset_of_direct_absorption_at_1_per_μm_eV": null}, "ground_state": {"method": "r²SCAN", "program": "dft", "energy_above_hull_meV_per_atom": 0, "magnetic_order": "antiferromagnetic"}, "notes_on_the_results": {"notes": ["The unshifted direct gap is under 0.15 eV. The dipoles grow as one over that gap, and a shift doesn't shrink them, so the absorption near the edge can be far too high. So none of the figures in these notes is given as a value.", "Optical spectrum by independent particles, in the DFT code with r²SCAN, without excitons, local fields, phonons or spin–orbit coupling. Every transition is moved up by 1.05 eV, which makes the least direct gap 1.20 eV, as in HSE06. The band gap in HSE06 is 1.16 eV, and without phonons nothing is absorbed between the two.", "The transition across r²SCAN's least direct gap is forbidden or nearly so: its Kane energy 2|p|²/m is under 0.01 eV. The first one at that point whose mean Kane energy is 1 eV or more lies 2.22 eV higher.", "Averaged over polarisations, absorption reaches 1 per μm (10⁴ cm⁻¹) at 1.23 eV, which is 0.06 eV above the band gap of 1.16 eV, and 10 per μm at 2.73 eV. At 589 nm (2.10 eV) it is 1.7 per μm.", "Some polarisation reaches 1 per μm at 1.21 eV, and at 1.80 eV all of them do, a spread of 0.59 eV. By axis, it is first reached at 1.21 eV across c and 1.80 eV along c. In between, the strongest absorption falls back to 1.5 per μm, at 1.47 eV.", "Up to 8 eV, the mean ε₂ has peaks of 5.7 at 3.0 eV and 3.7 at 6.5 eV.", "With the ions held, the mean permittivity is 5.17 in the static limit, for a long-wave index of 2.27 and a birefringence of 0.058. At 589 nm the mean refractive index is 2.43 (2.49 across c and 2.33 along c), with a birefringence of 0.167. That photon's energy lies above the direct gap, so the index there is the real part of a complex one, and can change fast with the wavelength. The mean index rises by 0.2880 from 656 to 486 nm, for an Abbe number of 5.0, which doesn't count, since the crystal absorbs at or near those wavelengths.", "Sunlight (AM1.5G) offers 41.7 mA/cm² above the band gap of 1.16 eV, of which a film 500 nm thick on a mirror, with no reflection at its front, absorbs 31.5. With only the radiative loss of a perfect absorber with that gap, the film's efficiency would be 25.1%.", "The shift exceeds the gap that it corrects, so the strength of the absorption near the edge is uncertain. In a magnet one shift for all transitions is crude, and those within an ion's own shell, which colour many such crystals, are missing. If p, d or f levels of Sb form a band edge, spin–orbit coupling mixes them, which can brighten a weak or forbidden transition, though not one that parity forbids, and can shrink the spread between polarisations.", "The order of its spins splits polarisations that the given structure makes alike, so the spread of the onsets is unsure, and the birefringence may owe something to that order.", "HSE06 can hold up moments and open a false gap in a compound of a 4d or 5d metal that is really a metal, as many ruthenates and molybdates are.", "The remaining notes are on the crystal's structure and ground state.", "The ground state's band edges weren't searched for again with spin–orbit coupling, so its gap with that may be too wide.", "Without a U, the gap in r²SCAN of a compound with moments on an open d shell can be several times too narrow."], "on_the_method": {"known_error": "Our tests don't cover a spectrum that fails its checks."}}, "run_times": {"this_property": ["HSE06 single point with band energies (36 atoms, 45 k-points, bands at 9 k-points, spin-polarised): 2.2 min on 32 vCPUs (AMD EPYC).", "r²SCAN single point with independent-particle optics, 2 runs (36 atoms, 90 k-points, spin-polarised): 70 s (1 k-point for the optics, 61 empty bands) and 43 min (118 empty bands) on 16 vCPUs (AMD EPYC).", "Together these used 13 vCPU-hours."]}}